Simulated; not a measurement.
{"formula": "KGa3", "space_group": "I-4m2", "property": "infrared spectrum", "method": {"name": "r²SCAN, from the harmonic vibrations at Γ and the Born charges", "program": "dft", "known_error": "In our tests of r²SCAN on 200 measured infrared and Raman lines of 41 crystals, half of the frequencies were within 1.6% and nine in ten within 7%, soft ones worst, but no intensity was compared with a measurement."}, "notes": ["By symmetry, the optical modes are 5A1 + 2B1, seen in Raman spectra alone; 6B2 + 9E, seen in both Raman and infrared spectra; and 2A2, seen in neither.", "The lines are at their harmonic, transverse frequencies. Stability away from Γ wasn't calculated. Intensities are areas, averaged over directions and for a mole of the formula as it's written. A relative one has the largest as 100, and is null where symmetry forbids the line. Brackets give the direction of the field that is absorbed. Only the main shares of the kinetic energy are given."], "caution": "The crystal's structure or ground state is in some doubt; see the notes after the results.", "structure": {"cell": {"a": 6.232, "c": 14.716}, "sites": [["K", "2a", 0, 0, 0], ["K", "4f", 0, 0.5, 0.1264], ["Ga", "2b", 0, 0, 0.5], ["Ga", "8i", 0.2058, 0, 0.2219], ["Ga", "8i", 0.3061, 0, 0.3923]], "relaxed_in": "r²SCAN", "starting_structure": "a measured one from the Crystallography Open Database"}, "values": {"infrared_active_lines": 15, "strongest_line_cm-1": 149, "its_intensity_km_per_mol": 107, "total_intensity_km_per_mol": 331, "highest_polar_longitudinal_frequency_cm-1": 285, "lines": [{"frequency_cm-1": 64, "symmetry": "E (⊥ c)", "relative_intensity": 9, "raman_active": true, "kinetic_energy": "K 56%, Ga 44%"}, {"frequency_cm-1": 71, "symmetry": "E (⊥ c)", "relative_intensity": 3, "raman_active": true, "kinetic_energy": "Ga 93%"}, {"frequency_cm-1": 82, "symmetry": "E (⊥ c)", "relative_intensity": 0, "raman_active": true, "kinetic_energy": "Ga 61%, K 39%"}, {"frequency_cm-1": 84, "symmetry": "B2 (∥ c)", "relative_intensity": 25, "raman_active": true, "kinetic_energy": "K 89%"}, {"frequency_cm-1": 85, "symmetry": "A2", "relative_intensity": null, "raman_active": false, "kinetic_energy": "Ga 100%"}, {"frequency_cm-1": 88, "symmetry": "E (⊥ c)", "relative_intensity": 14, "raman_active": true, "kinetic_energy": "K 55%, Ga 45%"}, {"frequency_cm-1": 88, "symmetry": "B1", "relative_intensity": null, "raman_active": true, "kinetic_energy": "Ga 100%"}, {"frequency_cm-1": 96, "symmetry": "A2", "relative_intensity": null, "raman_active": false, "kinetic_energy": "Ga 100%"}, {"frequency_cm-1": 99, "symmetry": "E (⊥ c)", "relative_intensity": 49, "raman_active": true, "kinetic_energy": "Ga 62%, K 38%"}, {"frequency_cm-1": 104, "symmetry": "A1", "relative_intensity": null, "raman_active": true, "kinetic_energy": "K 52%, Ga 48%"}, {"frequency_cm-1": 118, "symmetry": "A1", "relative_intensity": null, "raman_active": true, "kinetic_energy": "Ga 56%, K 44%"}, {"frequency_cm-1": 122, "symmetry": "E (⊥ c)", "relative_intensity": 2, "raman_active": true, "kinetic_energy": "K 82%, Ga 18%"}, {"frequency_cm-1": 131, "symmetry": "B2 (∥ c)", "relative_intensity": 3, "raman_active": true, "kinetic_energy": "K 83%, Ga 17%"}, {"frequency_cm-1": 143, "symmetry": "B1", "relative_intensity": null, "raman_active": true, "kinetic_energy": "Ga 100%"}, {"frequency_cm-1": 149, "symmetry": "E (⊥ c)", "relative_intensity": 100, "raman_active": true, "kinetic_energy": "Ga 94%"}, {"frequency_cm-1": 162, "symmetry": "A1", "relative_intensity": null, "raman_active": true, "kinetic_energy": "Ga 96%"}, {"frequency_cm-1": 162, "symmetry": "B2 (∥ c)", "relative_intensity": 20, "raman_active": true, "kinetic_energy": "Ga 91%"}, {"frequency_cm-1": 180, "symmetry": "B2 (∥ c)", "relative_intensity": 4, "raman_active": true, "kinetic_energy": "Ga 100%"}, {"frequency_cm-1": 182, "symmetry": "E (⊥ c)", "relative_intensity": 38, "raman_active": true, "kinetic_energy": "Ga 99%"}, {"frequency_cm-1": 202, "symmetry": "B2 (∥ c)", "relative_intensity": 8, "raman_active": true, "kinetic_energy": "Ga 98%"}, {"frequency_cm-1": 225, "symmetry": "E (⊥ c)", "relative_intensity": 0, "raman_active": true, "kinetic_energy": "Ga 100%"}, {"frequency_cm-1": 239, "symmetry": "A1", "relative_intensity": null, "raman_active": true, "kinetic_energy": "Ga 100%"}, {"frequency_cm-1": 267, "symmetry": "A1", "relative_intensity": null, "raman_active": true, "kinetic_energy": "Ga 100%"}, {"frequency_cm-1": 284, "symmetry": "B2 (∥ c)", "relative_intensity": 32, "raman_active": true, "kinetic_energy": "Ga 100%"}]}, "ground_state": {"method": "r²SCAN", "program": "dft", "energy_above_hull_meV_per_atom": 0, "magnetic_order": "none"}, "notes_on_the_results": {"notes": ["The Born charges, as means over directions and each element's atoms, are 1.26 for K and −0.42 for Ga. A line's dipole needn't follow from the mean Born charges, since their principal values run from 1.00 to 1.55 for K and from −2.11 to 1.28 for Ga.", "The remaining notes are on the crystal's structure and ground state.", "In r²SCAN, a gap as narrow as this crystal's is often half the real one, or less."]}, "run_times": {"this_property": ["r²SCAN DFPT Γ-point phonons, permittivity and Born charges with their ground state (12 atoms, 147 k-points, 1,176-point k-mesh for the density and further k-points of its own for the field's response): 2.6 min on 16 vCPUs (AMD EPYC)."]}}